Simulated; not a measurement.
{"formula": "TiPd12In3", "space_group": "P4/mmm", "property": "electric field gradients and quadrupole couplings", "method": {"name": "r²SCAN", "program": "dft", "known_error": "In our tests on 74 crystals, 83 quadrupole couplings of various elements lay typically 10% from the measured ones, and within 25% four times in five, though small ones can be far off."}, "notes": ["Spin–orbit coupling is left out, which can move the gradients at and beside In. In our tests it moved some heavy elements' by next to nothing, and Bi's in Bi₂Se₃ by over half."], "caution": "Some of these results are doubtful; see the notes after them.", "values": {"sites": null}, "structure": {"cell": {"a": 3.964, "c": 15.968}, "sites": [["Ti", "1a", 0, 0, 0], ["Pd", "1c", 0.5, 0.5, 0], ["Pd", "1d", 0.5, 0.5, 0.5], ["Pd", "2h", 0.5, 0.5, 0.2442], ["Pd", "4i", 0, 0.5, 0.1171], ["Pd", "4i", 0, 0.5, 0.3727], ["In", "1b", 0, 0, 0.5], ["In", "2g", 0, 0, 0.2478]], "relaxed_in": "r²SCAN", "starting_structure": "a calculated one from the Alexandria database"}, "ground_state": {"method": "r²SCAN", "program": "dft", "energy_above_hull_meV_per_atom": 16, "magnetic_order": "none"}, "notes_on_the_results": {"notes": ["The gradients are for atoms at rest. Vzz is the tensor's principal value of largest size, in 10²¹ V/m², and η its asymmetry. C_Q is the size of eQVzz/h, for ¹¹⁵In, which has spin 9/2 and Q = +772 mb (Stone, IAEA, INDC(NDS)-0833, 2021). A site's number counts its element's sites in the structure's order. None is given as a value, since a gradient at In didn't settle.", "The gradient at In1 didn't settle, since its Vzz of about −0.08 changes by 0.06 on a coarser mesh of k-points.", "At In2, Vzz = +0.94 along c and η = 0, so ¹¹⁵In has C_Q = 17.6 MHz and its highest NQR line at 2.93 MHz.", "By Löwdin's projections, In2's p orbital along the axis of Vzz holds 0.69 electrons, and the two across it 0.67 each on average. These counts move charge from anions to cations, so they compare only between sites with like neighbours, and to about 0.03 electron. In our tests an imbalance of under 0.2 electron followed the gradient poorly.", "Vzz at other sites: Ti −0.24, Pd1 −8.72, Pd2 −5.52, Pd3 −4.93, Pd4 −7.33, Pd5 −4.13.", "At another element's site that isn't called unsure, a coarser mesh of k-points may change the gradient by up to a quarter, or by 0.04 × 10²¹ V/m² where it is small."]}, "run_times": {"this_property": ["r²SCAN single point with electric field gradients (16 atoms, 768 k-points): 23 s on 16 vCPUs (Intel Xeon).", "r²SCAN single point with electric field gradients (16 atoms, 392 k-points): 59 s on 4 vCPUs (AMD EPYC).", "r²SCAN single point (16 atoms, 864 k-points): 32 s on 16 vCPUs (AMD EPYC).", "Together these used 19 vCPU-minutes."]}}